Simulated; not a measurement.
{"formula": "Cs3ZrF7", "space_group": "Cm", "property": "band gap", "method": {"name": "HSE06, without phonons or spin–orbit coupling, but for the values that name the coupling", "program": "dft"}, "notes": ["Coordinates of k are in the reciprocal axes of the conventional cell."], "structure": {"cell": {"a": 9.739, "b": 9.192, "c": 7.174, "beta": 131.11}, "sites": [["Cs", "2a", 0, 0, 0], ["Cs", "4b", 0.0069, 0.2595, 0.5428], ["Zr", "2a", 0.54, 0, 0.0859], ["F", "2a", 0.3715, 0, 0.164], ["F", "2a", 0.7038, 0, 1.0018], ["F", "2a", 0.7894, 0, 0.4603], ["F", "4b", 0.1, 0.2862, 0.2191], ["F", "4b", 0.3664, 0.1358, 0.7836]], "relaxed_in": "r²SCAN", "starting_structure": "a calculated one from the Alexandria database"}, "values": {"band_gap_eV": 7.65, "gap_type": "indirect", "valence_top_at": "zone-boundary point k = (0, 1, 0)", "conduction_bottom_at": "Γ", "least_direct_gap_eV": 7.73, "least_direct_gap_at": "Γ", "band_gap_with_spin_orbit_eV": 7.65}, "ground_state": {"method": "r²SCAN", "program": "dft", "energy_above_hull_meV_per_atom": 7, "band_gap_eV": 6.38, "magnetic_order": "none"}, "notes_on_the_results": {"notes": ["Spin–orbit coupling doesn't change the gap in r²SCAN on this structure, and so is taken not to change HSE06's."], "on_the_method": {"known_error": "In our tests on 19 halides to which it gave over 6 eV, HSE06 was 2 eV narrower than the measured gap on average."}}, "run_times": {"this_property": ["HSE06 single point with band energies (11 atoms, 3×3×3 k-mesh, bands at 5 k-points): 18 s on 16 vCPUs (Intel Xeon).", "r²SCAN+SOC single point with band energies (11 atoms, 45 k-points, with a search for the band edges over many further k-points): 64 s on 16 vCPUs (Intel Xeon).", "Together these used 22 vCPU-minutes.", "Of these, the runs added for a study of the band edges with spin–orbit coupling (methods run: r²SCAN+SOC) used 17 vCPU-minutes.", "A calculation may also rest on runs that weren't added for it."]}}